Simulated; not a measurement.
{"formula": "RhTe2", "space_group": "P-3m1", "property": "plasma frequency and Fermi velocity", "method": {"name": "r²SCAN+rVV10", "program": "The DFT code and BoltzTraP2 26.3.1", "known_error": "In our tests on 28 metals, its plasma frequencies missed the measured ones by 13% in the median and were mostly too high, most of all in the magnets Fe and FeSn, at 1.7 and 2.6 times the measured."}, "notes": ["BoltzTraP2 interpolated the bands from 351 irreducible k-points. The sums over the Fermi surface are at 300 K, without spin–orbit coupling. The plasma frequency is Drude's, unscreened. All electrons are taken to have one mean free path λ, which isn't calculated. Correlations that make electrons heavier are left out.", "The remaining notes are on the crystal's structure and ground state.", "A real form can lie above another if it is made at high pressure or temperature. DFT can also misrank two forms, as r²SCAN puts rutile above anatase, and hcp Co above bcc."], "values": {"plasma_frequency_eV": 5.33, "rms_fermi_velocity_1e5_m_per_s": 7.01, "resistivity_times_mean_free_path_1e-16_ohm_m2": 12.8, "lowest_plasma_frequency_eV": 4.31, "highest_plasma_frequency_eV": 5.78, "resistivity_times_mean_free_path_along_best_axis_1e-16_ohm_m2": 11.0, "resistivity_times_mean_free_path_along_worst_axis_1e-16_ohm_m2": 19.4}, "structure": {"cell": {"a": 3.922, "c": 5.405}, "sites": [["Rh", "1a", 0, 0, 0], ["Te", "2d", "1/3", "2/3", 0.254]], "relaxed_in": "r²SCAN+rVV10", "starting_structure": "a calculated one from the Materials Project"}, "ground_state": {"method": "r²SCAN+rVV10", "program": "dft", "energy_above_hull_meV_per_atom": 38, "magnetic_order": "none"}, "notes_on_the_results": {"notes": ["The plasma frequency is 5.78 eV in the ab plane and 4.31 along c, with a root mean square of 5.33.", "The resistivity times λ is 11.0 × 10⁻¹⁶ Ω m² in the ab plane and 19.4 along c, with a harmonic mean of 12.8.", "The remaining notes are on the crystal's structure and ground state.", "The crystal lies 38 meV per atom above another structure of this formula, one built by analogy with a form of IrTe₂, in space group C2/m."]}, "run_times": {"this_property": ["r²SCAN+rVV10 single point with band energies, 3 runs (3 atoms, 800 k-points): from 7 s (bands at 131 k-points) to 9 s (bands at 320 k-points) on 4 vCPUs (AMD EPYC), summing to 25 s.", "BoltzTraP2, band interpolation and Boltzmann transport, 2 runs (3 atoms, 3 bands): 8 s (351 irreducible k-points) and 9 s (131 irreducible k-points) on 4 vCPUs (AMD EPYC).", "Together these used 2.8 vCPU-minutes."]}}